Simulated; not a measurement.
{"formula": "Ca3AuGa3Ge2", "space_group": "P-62m", "property": "plasma frequency and Fermi velocity", "method": {"name": "r²SCAN", "program": "The DFT code and BoltzTraP2 26.3.1", "known_error": "In our tests on 28 metals, its plasma frequencies missed the measured ones by 13% in the median and were mostly too high, most of all in the magnets Fe and FeSn, at 1.7 and 2.6 times the measured."}, "notes": ["BoltzTraP2 interpolated the bands from 112 irreducible k-points. The sums over the Fermi surface are at 300 K, without spin–orbit coupling. The plasma frequency is Drude's, unscreened. All electrons are taken to have one mean free path λ, which isn't calculated. Correlations that make electrons heavier are left out."], "values": {"plasma_frequency_eV": 3.1, "rms_fermi_velocity_1e5_m_per_s": 6.71, "resistivity_times_mean_free_path_1e-16_ohm_m2": 35.4, "lowest_plasma_frequency_eV": 2.99, "highest_plasma_frequency_eV": 3.31, "resistivity_times_mean_free_path_along_best_axis_1e-16_ohm_m2": 29.6, "resistivity_times_mean_free_path_along_worst_axis_1e-16_ohm_m2": 39.2}, "structure": {"cell": {"a": 7.02, "c": 4.371}, "sites": [["Ca", "3f", 0.4241, 0, 0], ["Au", "1a", 0, 0, 0], ["Ga", "3g", 0.7584, 0, 0.5], ["Ge", "2d", "1/3", "2/3", 0.5]], "relaxed_in": "r²SCAN", "starting_structure": "a calculated one from the Alexandria database"}, "ground_state": {"method": "r²SCAN", "program": "dft", "energy_above_hull_meV_per_atom": 12, "magnetic_order": "none"}, "notes_on_the_results": {"notes": ["The plasma frequency is 2.99 eV in the ab plane and 3.31 along c, with a root mean square of 3.10. On their own k-mesh, these sums have 0.17 states per eV and atom at the Fermi level.", "The resistivity times λ is 39.2 × 10⁻¹⁶ Ω m² in the ab plane and 29.6 along c, with a harmonic mean of 35.4."]}, "run_times": {"this_property": ["r²SCAN single point with band energies (9 atoms, 324 k-points, bands at 48 k-points): 30 s on 4 vCPUs (AMD EPYC).", "r²SCAN single point with band energies, 2 runs (9 atoms, 324 k-points): 14 s (bands at 112 k-points) and 20 s (bands at 320 k-points) on 16 vCPUs (AMD EPYC).", "BoltzTraP2, band interpolation and Boltzmann transport, 2 runs (9 atoms, 5 bands): 5 s (112 irreducible k-points) and 6 s (48 irreducible k-points) on 4 vCPUs (Intel Xeon).", "Together these used 12 vCPU-minutes."]}}